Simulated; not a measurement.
{"formula": "FeIr4Zn2Ge", "space_group": "P4/mmm", "property": "orbital make-up of the electronic states", "method": {"name": "r²SCAN, with Löwdin's projections of the states", "program": "our DFT code", "known_error": "In our tests on 61 crystals, our DFT code and VASP agreed within 0.05 eV on a centre and 1 point on a share nine times in ten, but another choice of orbitals often changes a share by 10 to 60% of itself, and typically moves a centre by 0.1 eV, or by 0.3 for an early metal's d and 0.7 for a metal's p."}, "notes": ["Our DFT code projects the states on free atoms' orbitals, made orthogonal by Löwdin's method, and our own script averages over energy, so counts and shares are approximate.", "A shell's centre is the mean energy of the middle 80% of its filled states, over all its element's atoms, and its marks are the means around their 10% and 90% points. Its count includes its share of the bonds, so a formally empty shell has one too.", "In our tests against measurement (in arXiv:1505.05245 and arXiv:2007.11150), r²SCAN put the d states of Zn and Cd 1.6 to 3.2 eV too high.", "Energies are from the Fermi level, and states are counted down to −12 eV, or −17 for Zn 3d, Ge 4s and Ge 4p. A shell may have gaps between its marks, so its centre is a mean and needn't be a level. Weight in a distant band can pull a mark far out, and the centre too.", "Densities of states are of both spins, and are converged to about 5%, except beside narrow peaks and in dips. Those at the Fermi level are averaged over about 0.1 eV, so beside a steep edge they take in its tail.", "The rest of the states lies in shells that aren't named, such as most elements' outer s, or in no orbital, as between the atoms. Most metals' empty p shells aren't projected on, so their neighbours' counts and shares take in part of that weight.", "These states are calculated without spin–orbit coupling, which would split Ir 5d.", "The remaining notes are on the crystal's structure and ground state.", "r²SCAN puts the magnetic metals Cr, Fe and Co too low in energy beside many of their compounds, so one that has been made can seem unstable, most of all where that element is among its competing phases.", "r²SCAN can give a metal moments that are too large, or that the real one lacks, and can choose the wrong order."], "structure": {"cell": {"a": 4.252, "c": 6.007}, "sites": [["Fe", "1a", 0, 0, 0], ["Ir", "4i", 0, 0.5, 0.2536], ["Zn", "1b", 0, 0, 0.5], ["Zn", "1c", 0.5, 0.5, 0], ["Ge", "1d", 0.5, 0.5, 0.5]], "relaxed_in": "r²SCAN", "starting_structure": "a calculated one from the Open Quantum Materials Database"}, "values": {"filled_shells": {"Fe 3d": {"electrons_per_atom": 6.4, "centre_eV": -4.06, "lower_mark_eV": -5.8, "upper_mark_eV": -1.5}, "Ir 5d": {"electrons_per_atom": 8.3, "centre_eV": -3.23, "lower_mark_eV": -6.3, "upper_mark_eV": -1.1}, "Zn 3d": {"electrons_per_atom": 10.0, "centre_eV": -7.53, "lower_mark_eV": -7.9, "upper_mark_eV": -6.1}, "Ge 4s": {"electrons_per_atom": 1.4, "centre_eV": -10.57, "lower_mark_eV": -12.1, "upper_mark_eV": -5.1}, "Ge 4p": {"electrons_per_atom": 3.0, "centre_eV": -5.61, "lower_mark_eV": -8.5, "upper_mark_eV": -2.3}}, "states_at_the_fermi_level_per_eV_per_atom": 0.17, "mean_states_per_eV_per_atom_in_ranges_from_the_fermi_level": {"−1.5 to 0 eV": 0.59, "−0.3 to 0 eV": 0.21, "0 to 0.3 eV": 0.15, "0 to 1.5 eV": 0.63}, "shares_at_the_fermi_level_percent": {"Ir 5d": 64, "Fe 3d": 12, "Ge 4p": 5, "Zn 3d": 1, "Ge 4s": 1, "the rest": 17}, "states_at_the_fermi_level_per_eV_per_atom_of_its_element": {"Fe 3d": 0.16, "Ir 5d": 0.22, "Zn 3d": 0.008, "Ge 4s": 0.014, "Ge 4p": 0.066}}, "ground_state": {"method": "r²SCAN", "program": "our DFT code", "energy_above_hull_meV_per_atom": 7, "magnetic_order": "ferromagnetic"}, "notes_on_the_results": {"notes": ["Within 1.5 eV of the Fermi level the density of states, per eV and atom and averaged over about 0.1 eV, is highest (1.20) at +1.35 eV. Within 1.5 eV of the Fermi level it is lowest (0.12) at +0.35 eV."]}, "run_times": {"this_property": ["Our DFT code, r²SCAN single point with density of states (8 atoms, 384 k-points, 2,816-point k-mesh for the density of states, spin-polarised): 35 s on 16 vCPUs (AMD EPYC)."]}}